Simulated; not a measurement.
{"formula": "SiB6", "space_group": "Pm-3m", "property": "relaxed structure and ground state", "method": {"name": "revPBE+D3", "program": "dft", "in_general": "The crystal is relaxed with density functional theory in a plane-wave PAW code, using revPBE+D3, with spin. That is revPBE, a GGA functional, with the D3(BJ) correction for dispersion forces. DFT starts from a learned potential's guess (PET-MAD or PET-OMat) where that lies near the starting structure, and from the starting structure too where the guess goes far. A few collinear magnetic orders are tried wherever a moment survives, and the relaxation keeps the starting symmetry unless such an order lowers it. All this is at 0 K, for perfectly ordered crystals, without zero-point energy, spin–orbit coupling or a Hubbard U."}, "caution": "Some of these results are doubtful; see the notes after them.", "structure": {"cell": {"a": 4.089}, "sites": [["Si", "1a", 0, 0, 0], ["B", "6f", 0.1995, 0.5, 0.5]], "relaxed_in": "revPBE+D3", "starting_structure": "a calculated one from the Materials Project", "before_relaxation": {"space_group": "Pm-3m", "cell": {"a": 4.134}, "sites": [["Si", "1a", 0, 0, 0], ["B", "6f", 0.2, 0.5, 0.5]]}}, "values": {"volume_Å3_per_atom": 9.77, "density_g_per_cm3": 2.26, "formation_energy_eV_per_atom": 0.436, "band_gap_eV": 0.09, "least_direct_gap_eV": 0.57, "magnetic_order": "none"}, "notes_on_the_results": {"notes": ["Relaxed SiB₆: space group Pm-3m, 7 atoms in the primitive cell, 9.77 Å³ per atom, 2.26 g/cm³", "Neighbours: Si has 24 B at 3.00 Å. B has 5 B (1 at 1.63 and 4 at 1.74 Å).", "Formation energy: 0.436 eV per atom, from Si (space group Fd-3m) and α-rhombohedral B (space group R-3m).", "D3's coefficients for Si aren't steady in this crystal. As its lengths go from 85% to 102%, their change moves D3's energy by 122 meV per atom, by the program s-dftd3. In our tests of HSE06+D3, crystals in which it moved by over 8 meV per atom typically came out 2% larger in volume than in r²SCAN+rVV10, and others 3% smaller. So this cell and its energy may be false.", "Magnetism: no moments survive from a start with parallel spins.", "Band gap (revPBE+D3): 0.09 eV, indirect, from X to M. The least direct gap is 0.57 eV, at X."], "on_the_method": {"caveats": ["D3's coefficients for Si aren't steady in this crystal. As its lengths go from 85% to 102%, their change moves D3's energy by 122 meV per atom, by the program s-dftd3. In our tests of HSE06+D3, crystals in which it moved by over 8 meV per atom typically came out 2% larger in volume than in r²SCAN+rVV10, and others 3% smaller. So this cell and its energy may be false.", "D3's coefficients change steeply with this crystal's size, which may have given it a false cell, energy, modulus or magnetic order.", "This cubic structure comes from an early report, and calculations find it mechanically unstable. Real SiB₆ is a far larger, disordered orthorhombic crystal."]}}, "run_times": {"this_calculation": ["The learned potential PET-MAD, first guess at the structure, which DFT may not use (7 atoms): 17 s on 4 vCPUs (AMD EPYC).", "revPBE+D3 single point, 3 runs (7 atoms): from 4 s (128 k-points, spin-polarised) to 5 s (256 k-points, spin-polarised, light settings) on 4 vCPUs (Intel Xeon), summing to 13 s.", "revPBE+D3 relaxation, 3 runs (7 atoms): from 5 s (256 k-points, 8 steps) to 6 s (9×9×9 k-mesh, 4 steps) on 4 vCPUs (Intel Xeon), summing to 16 s.", "revPBE+D3 single point with band energies, 2 runs (7 atoms, 500 k-points): 5 s (bands at 20 k-points) and 6 s (bands at 80 k-points) on 4 vCPUs (Intel Xeon).", "s-dftd3, D3 dispersion energies at several volumes (7 atoms): 1 s on 4 vCPUs (AMD EPYC).", "Together these used 3.9 vCPU-minutes."]}}